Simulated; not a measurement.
{"formula": "ZnBeSe2", "space_group": "Cm", "property": "band gap", "method": {"name": "HSE06, without phonons or spin–orbit coupling, but for the values that name the coupling", "program": "dft", "known_error": "In our tests on 150 semiconductors to which it gave 1 to 4 eV, HSE06 missed the measured gap by 0.3 eV on average, and was up to about 1 eV too narrow in ionic ones."}, "notes": ["In our tests on 16 gaps under 4 eV, HSE06 with the coupling was 0.2 eV narrower than measured on average, and it can be 1 eV narrower in an ionic crystal."], "structure": {"cell": {"a": 12.651, "b": 3.815, "c": 6.663, "beta": 99.62}, "sites": [["Zn", "2a", 0, 0, 0], ["Zn", "2a", 0.244, 0, 0.7361], ["Be", "2a", 0.4933, 0, 0.4861], ["Be", "2a", 0.7489, 0, 0.2486], ["Se", "2a", 0.1955, 0, 0.0757], ["Se", "2a", 0.4391, 0, 0.7872], ["Se", "2a", 0.6731, 0, 0.5305], ["Se", "2a", 0.9292, 0, 0.3205]], "relaxed_in": "r²SCAN", "starting_structure": "a calculated one from the Alexandria database"}, "values": {"band_gap_eV": 3.5, "gap_type": "direct", "valence_top_at": "Γ", "conduction_bottom_at": "Γ", "least_direct_gap_eV": 3.5, "band_gap_with_spin_orbit_eV": 3.41}, "ground_state": {"method": "r²SCAN", "program": "dft", "energy_above_hull_meV_per_atom": 19, "band_gap_eV": 3.01, "magnetic_order": "none"}, "notes_on_the_results": {"notes": ["The gap with spin–orbit coupling is HSE06's, less the 0.09 eV that the coupling takes from the gap in r²SCAN on this structure."]}, "run_times": {"this_property": ["HSE06 single point with band energies (8 atoms, 36 k-points, bands at 2 k-points): 19 s on 16 vCPUs (AMD EPYC).", "r²SCAN+SOC single point with band energies (8 atoms, 72 k-points, with a search for the band edges over many further k-points): 23 s on 16 vCPUs (AMD EPYC).", "Together these used 11 vCPU-minutes.", "Of these, the runs added for a study of the band edges with spin–orbit coupling (methods run: r²SCAN+SOC) used 6.1 vCPU-minutes.", "A calculation may also rest on runs that weren't added for it."]}}